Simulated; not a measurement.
{"formula": "MgCdTe2", "space_group": "Pm", "property": "surface energy and band edges", "of": {"face": "(0 0 1)", "terminations": ["Cd, with 2 Te at 0.93 Å beneath it as cut", "2 Te, with MgCd at 0.89 Å beneath it as cut"]}, "method": {"name": "r²SCAN+rVV10 on a slab", "program": "dft"}, "notes": ["The cut breaks 2.7 Cd–Te (2.80 Å) bonds per nm², for the two new faces together.", "The slab's two sides differ, so its energy and stress are their means, and any pair of numbers is in the order of the terminations.", "The slab is bare and stoichiometric. A learned potential (PET-OMat) chose its cut.", "The values leave out spin–orbit coupling.", "The remaining notes are on the crystal's structure and ground state.", "The gap in r²SCAN+rVV10 is typically 20 to 30% too narrow, by our tests.", "With spin–orbit coupling a gap in r²SCAN+rVV10 is usually too narrow, so it needn't be nearer the real one than the gap without."], "caution": "Some of these results are doubtful; see the notes after them.", "structure": {"cell": {"a": 7.862, "b": 4.66, "c": 7.87, "beta": 108.48}, "sites": [["Mg", "1a", 0, 0, 0], ["Mg", "1b", 0.2502, 0.5, 0.2663], ["Cd", "1a", 0.5095, 0, 0.5082], ["Cd", "1b", 0.5025, 0.5, 0.003], ["Te", "1a", 0.1188, 0, 0.3823], ["Te", "1a", 0.6288, 0, 0.8831], ["Te", "1b", 0.1217, 0.5, 0.8805], ["Te", "1b", 0.6395, 0.5, 0.3842]], "relaxed_in": "r²SCAN+rVV10", "starting_structure": "a calculated one from the Alexandria database", "slab": {"atoms": 24, "thickness_A": 22.4, "surface_cell": {"a": 4.66, "b": 7.86, "gamma": 90.0}}}, "values": {"mean_surface_energy_J_per_m2": null, "ionisation_energy_eV": null, "electron_affinity_eV": null}, "ground_state": {"method": "r²SCAN+rVV10", "program": "dft", "energy_above_hull_meV_per_atom": 71, "magnetic_order": "none"}, "notes_on_the_results": {"notes": ["As cut, the slab has an electric field inside, from a polar cut or from charge that passes between its sides, and it wasn't relaxed. Another termination of this face needn't have one. Such a field tilts a slab's levels, and makes its energy depend on its thickness. So its figures are unreliable, and none is given as a value.", "The remaining notes are on the crystal's structure and ground state.", "Another structure of this formula, one from the Materials Project in space group R3m, lies 68 meV per atom below the crystal."], "on_the_method": {"known_error": "None applies, since it gives no value."}}, "run_times": {"this_property": ["The learned potential PET-OMat, first guess at the structure, which DFT may not use (8 atoms): 14 s on 4 vCPUs (AMD EPYC).", "The learned potential PET-OMat, screening and relaxations of candidate slabs, 4 runs (at most 128 atoms): from 40 s (1 face) to 4.0 min (14 faces) on 16 vCPUs, summing to 7.4 min.", "r²SCAN+rVV10 single point, 21 runs: from 12 s (24 atoms, 10 k-points, cell with vacuum) to 3.8 min (48 atoms, 36 k-points, cell with vacuum) on 16 vCPUs, summing to 23 min.", "r²SCAN+rVV10 single point, 6 runs: from 8 s (8 atoms, 60 k-points) to 20 s (16 atoms, 36 k-points) on 4 vCPUs, summing to 81 s.", "r²SCAN+rVV10 relaxation in a fixed cell, 7 runs (cell with vacuum): from 37 s (32 atoms, 4 k-points, 6 steps) to 5.0 min (48 atoms, 20 k-points, 6 steps) on 16 vCPUs, summing to 15 min.", "r²SCAN+rVV10 single point with band energies, 2 runs (cell with vacuum): 2.5 min (48 atoms, 9 k-points, bands at 12 k-points) and 2.8 min (40 atoms, 10 k-points, bands at 18 k-points) on 16 vCPUs (Intel Xeon).", "r²SCAN+rVV10 single point with band energies (8 atoms, 45 k-points, bands at 1 k-point): 9 s on 4 vCPUs (AMD EPYC).", "HSE06 single point with band energies (8 atoms, 45 k-points, bands at 1 k-point): 25 s on 16 vCPUs (Intel Xeon).", "HSE06 single point, 3 runs (cell with vacuum): from 66 s (24 atoms, 3 k-points) to 4.7 min (32 atoms, 9 k-points) on 16 vCPUs (Intel Xeon), summing to 8.1 min.", "Together these used 16 vCPU-hours.", "These runs were for 5 cuts of its faces together."]}}